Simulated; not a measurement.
{"formula": "Li6FeN4", "space_group": "P4_2/nmc", "property": "altermagnetism and spin splitting", "method": {"name": "r²SCAN", "program": "dft", "known_error": "Its classing of a given order agreed with a second analysis for all 137 antiferromagnets in our tests, so it is as sure as the calculated order and structure."}, "notes": ["The remaining notes are on the crystal's structure and ground state.", "r²SCAN can choose the wrong magnetic order, or give one to a crystal that really has none."], "caution": "The crystal's structure or ground state is in some doubt; see the notes after the results.", "values": {"is_altermagnet": false, "largest_spin_moment_within_a_sphere_μB": 1.39}, "structure": {"origin_choice": 2, "cell": {"a": 6.4, "c": 4.836}, "sites": [["Li", "4d", 0.25, 0.25, 0.1426], ["Li", "8f", 0.5351, 0.4649, 0.25], ["Fe", "2a", 0.75, 0.25, 0.75], ["N", "8g", 0.25, 0.5155, 0.4353]], "relaxed_in": "r²SCAN", "starting_structure": "a calculated one from the Materials Project"}, "ground_state": {"method": "r²SCAN", "program": "dft", "energy_above_hull_meV_per_atom": 0, "magnetic_order": "antiferromagnetic"}, "notes_on_the_results": {"notes": ["In the calculated order, spins are parallel out to 4.84 Å, and opposed in all of the Fe–Fe pairs at 5.13 Å and in none at 6.40 Å. The real crystal's pattern can be another.", "It isn't an altermagnet, since an inversion takes one spin's atoms to the other's, which makes the two spins' bands the same at every k-point. None of the orders that were searched is one.", "The remaining notes are on the crystal's structure and ground state.", "Without a U, the gap in r²SCAN of a compound with moments on an open d shell can be several times too narrow."]}}